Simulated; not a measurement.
{"material": "amorphous Si₇₀Al₂₂Zr₈ oxynitride with 44% N", "family": "silicate glasses and oxynitrides", "design": {"base": "Si", "second": "Zr", "second_percent": 8, "third": "Al", "third_percent": 22, "fourth": null, "fourth_percent": 0, "nitrogen": 44}, "nominal_atomic_percent": {"Al": 8.63, "N": 26.74, "O": 34.03, "Si": 27.46, "Zr": 3.14}, "method": "One cell of this glass, which learned potentials quenched from the melt and DFT then relaxed. One cell's values scatter about the glass's. Springs kept the hot anions from pairing. So fast a quench leaves more disorder than a real glass has, and the composition may really crystallise or unmix. VASP then calculated the cells in r²SCAN+rVV10 at one k-point, without spin. A learned potential proposes how the ions follow a strain or a field, and directions in which it slides are pinned. That can leave one cell's modulus a fifth too high. The moduli are Voigt's averages, an upper bound. Neighbours are counted within 1.32 times the cation's usual distance to its three nearest anions, and their means are over the cations. The mean bond length averages each kind of bond's median. The formation energy is from the elements' crystals and molecules, with no correction. The electrons' responses are plain r²SCAN's. The spectrum is of independent electrons on a finer mesh, with the empty bands raised by HSE06's shift. Tauc's line is fitted where α is 30,000 to 200,000 per cm, and no gap is given where it ends well below the cells' lowest transitions. The index is at 633 nm, from ε∞ in a finite field, with that spectrum's dispersion.", "check_against_measurements": {"summary": "Against measurements on dense films and bulk glasses of oxides and oxynitrides, this method's mean error, and its root-mean-square error in a change, were: density 1% low and 5% (45 cases); Young's modulus 18% low and 21% (29 cases); index 1% high and 3% (34 cases); dielectric constant κ 3% low and 37% (76 cases); Tauc gap 13% low and 23% (31 cases, and 1 with no value). Over amorphous materials of all sorts, they were 1% high and 2% for 50 bond lengths, and 1% high and 13% for 53 coordination numbers. No formation energy or thermal conductivity was compared.", "properties": {"density": {"bar": "met", "least_change_taken_as_resolved": "12%"}, "Young's modulus": {"bar": "missed, with an error in a change of 21% (23% among films), against a bar of 11% and 64% for predicting no change", "least_change_taken_as_resolved": "26%"}, "refractive index": {"bar": "missed, with an error in a change of 4.1% among films, against a bar of 3.5% and 19% for predicting no change", "least_change_taken_as_resolved": "7%"}, "dielectric constant κ": {"bar": "missed, with an error in a change of 37% (45% among films), against a bar of 15% and 90% for predicting no change", "least_change_taken_as_resolved": "45%"}, "Tauc gap": {"bar": "missed, with an error in a change of 23%, against a bar of 9% and 39% for predicting no change", "least_change_taken_as_resolved": "26%"}, "mean bond length": {"bar": "missed, with an error in a change of 2.7% among films, against a bar of 2% and 22% for predicting no change", "least_change_taken_as_resolved": "4%"}, "mean coordination number": {"bar": "missed, with an error in a change of 13% (15% among films), against a bar of 10% and 69% for predicting no change", "least_change_taken_as_resolved": "17%"}}}, "atoms_in_the_cell": {"Al": 8, "N": 26, "O": 33, "Si": 26, "Zr": 4}, "density_g_per_cm3": 3.178, "youngs_modulus_gpa": 159.598, "mean_coordination": 4.263, "mean_bond_length_angstrom": 1.791, "formation_energy_ev_per_atom": -2.178, "bulk_modulus_gpa": 110.409, "shear_modulus_gpa": 63.379, "failures": [], "structure_from_the_learned_potential": {"cubic_cell_side_angstrom": 10.505, "positions_angstrom": {"Al": [[4.707, 9.145, 3.153], [8.876, 0.151, 0.215], [9.44, 6.38, 2.624], [7.836, 7.777, 9.428], [4.797, 4.258, 1.094], [3.228, 4.554, 6.644], [8.386, 6.997, 6.274], [3.263, 8.132, 7.747]], "N": [[9.075, 9.179, 9.708], [7.132, 0.648, 10.422], [5.917, 0.009, 2.21], [6.64, 8.294, 0.27], [1.455, 2.652, 9.331], [3.134, 4.398, 0.078], [3.916, 6.097, 5.836], [4.782, 9.814, 4.885], [8.044, 6.09, 1.554], [3.935, 1.613, 9.308], [1.071, 0.134, 3.04], [7.563, 9.765, 4.357], [5.876, 7.721, 2.828], [3.988, 3.635, 7.945], [2.009, 7.853, 6.338], [10.147, 0.594, 5.064], [6.47, 2.721, 8.644], [5.004, 1.939, 3.965], [9.923, 1.593, 10.228], [6.679, 7.439, 5.438], [1.943, 0.211, 0.297], [3.794, 4.105, 2.601], [7.877, 8.243, 7.574], [1.275, 5.106, 2.395], [5.563, 2.613, 1.069], [7.882, 5.89, 9.308]], "O": [[0.035, 9.318, 7.481], [0.836, 2.898, 4.194], [4.57, 9.886, 10.474], [8.322, 5.202, 6.066], [0.919, 5.766, 9.713], [5.884, 5.595, 0.705], [3.441, 1.184, 2.126], [8.756, 10.323, 2.097], [3.234, 6.788, 8.897], [10.252, 1.768, 7.424], [4.996, 1.203, 6.666], [8.56, 7.662, 3.442], [7.803, 3.533, 0.2], [2.968, 9.676, 8.429], [2.546, 6.9, 0.948], [2.706, 7.179, 3.641], [3.496, 3.561, 5.255], [6.027, 4.347, 4.216], [8.218, 2.531, 5.992], [7.762, 1.962, 3.307], [9.571, 4.854, 3.684], [9.835, 7.911, 5.45], [4.996, 8.126, 7.215], [9.79, 4.065, 8.444], [6.026, 5.563, 7.274], [10.25, 6.616, 7.499], [3.235, 9.156, 2.25], [1.639, 4.746, 7.402], [1.418, 2.66, 1.476], [2.566, 1.044, 5.145], [8.26, 0.18, 7.137], [0.335, 7.538, 2.539], [1.324, 5.519, 4.999]], "Si": [[1.114, 1.229, 4.38], [7.467, 0.38, 3.027], [4.218, 0.903, 5.138], [0.697, 4.488, 3.91], [10.37, 2.515, 8.831], [9.017, 9.431, 8.067], [0.401, 7.96, 6.702], [2.377, 10.467, 1.953], [7.597, 5.133, 0.255], [3.316, 0.068, 9.698], [0.421, 5.301, 8.234], [2.354, 3.966, 1.693], [1.061, 1.676, 0.203], [1.79, 6.779, 2.367], [6.708, 2.287, 10.318], [6.095, 9.919, 0.484], [5.377, 6.72, 6.37], [4.942, 2.227, 8.02], [7.08, 8.09, 3.945], [9.221, 1.263, 6.311], [3.054, 3.114, 9.24], [2.497, 6.034, 10.074], [2.506, 6.712, 5.183], [6.549, 7.071, 1.423], [5.001, 1.53, 2.279], [4.537, 3.6, 4.058]], "Zr": [[6.373, 9.556, 6.287], [7.533, 4.45, 7.869], [9.909, 9.432, 3.74], [7.864, 3.689, 4.407]]}}, "structure_relaxed_by_dft": {"cubic_cell_side_angstrom": 10.48, "positions_angstrom": {"Al": [[4.67, 9.093, 3.148], [8.85, 0.145, 0.225], [9.424, 6.379, 2.614], [7.826, 7.757, 9.411], [4.786, 4.245, 1.077], [3.214, 4.541, 6.626], [8.376, 6.976, 6.274], [3.263, 8.115, 7.712]], "N": [[9.076, 9.15, 9.704], [7.1, 0.621, 10.365], [5.896, 10.478, 2.204], [6.634, 8.264, 0.279], [1.453, 2.643, 9.309], [3.126, 4.393, 0.065], [3.916, 6.087, 5.841], [4.757, 9.76, 4.875], [8.018, 6.053, 1.566], [3.915, 1.597, 9.277], [1.058, 0.136, 3.036], [7.544, 9.741, 4.36], [5.849, 7.68, 2.837], [3.987, 3.618, 7.915], [2.013, 7.865, 6.302], [10.097, 0.612, 5.042], [6.457, 2.688, 8.601], [4.981, 1.926, 3.958], [9.886, 1.597, 10.209], [6.674, 7.411, 5.432], [1.929, 0.208, 0.293], [3.788, 4.096, 2.586], [7.864, 8.234, 7.56], [1.273, 5.111, 2.383], [5.557, 2.601, 1.059], [7.901, 5.882, 9.284]], "O": [[0.038, 9.32, 7.456], [0.831, 2.903, 4.195], [4.552, 9.834, 10.433], [8.312, 5.184, 6.064], [0.911, 5.762, 9.702], [5.87, 5.577, 0.686], [3.426, 1.178, 2.121], [8.722, 10.311, 2.091], [3.223, 6.769, 8.855], [10.23, 1.77, 7.409], [4.99, 1.166, 6.647], [8.538, 7.659, 3.412], [7.795, 3.518, 0.146], [2.941, 9.65, 8.396], [2.561, 6.892, 0.936], [2.739, 7.149, 3.628], [3.46, 3.562, 5.232], [6.01, 4.337, 4.219], [8.18, 2.54, 5.996], [7.738, 1.966, 3.326], [9.554, 4.867, 3.678], [9.814, 7.902, 5.428], [5.004, 8.107, 7.218], [9.773, 4.064, 8.422], [6.025, 5.54, 7.283], [10.232, 6.62, 7.479], [3.21, 9.12, 2.233], [1.637, 4.738, 7.391], [1.412, 2.659, 1.474], [2.547, 1.033, 5.148], [8.232, 0.192, 7.141], [0.347, 7.539, 2.533], [1.325, 5.524, 4.989]], "Si": [[1.096, 1.23, 4.374], [7.435, 0.384, 3.038], [4.198, 0.875, 5.118], [0.699, 4.491, 3.902], [10.345, 2.514, 8.816], [9.005, 9.417, 8.066], [0.41, 7.966, 6.675], [2.358, 10.439, 1.947], [7.599, 5.119, 0.246], [3.293, 0.057, 9.672], [0.417, 5.302, 8.218], [2.347, 3.966, 1.688], [1.046, 1.673, 0.206], [1.805, 6.784, 2.356], [6.688, 2.265, 10.274], [6.073, 9.876, 0.483], [5.382, 6.695, 6.368], [4.929, 2.202, 7.995], [7.062, 8.07, 3.94], [9.186, 1.274, 6.3], [3.047, 3.107, 9.204], [2.499, 6.021, 10.044], [2.516, 6.705, 5.174], [6.53, 7.042, 1.431], [4.986, 1.523, 2.269], [4.519, 3.588, 4.049]], "Zr": [[6.354, 9.54, 6.295], [7.532, 4.421, 7.863], [9.875, 9.412, 3.728], [7.86, 3.709, 4.403]]}}, "run_times": ["melt and quench on the learned potential PET-MAD-S 1.6, 6 runs (97 to 102 atoms): 6,379 to 10,270 s each on 4 vCPUs (AMD EPYC).", "r²SCAN+rVV10 relaxation in VASP, 6 runs (97 to 102 atoms): 169 to 413 s each on 16 vCPUs (AMD EPYC, Intel Xeon).", "r²SCAN response to a field in VASP, 4 runs (97 to 102 atoms): 511 to 1,493 s each on 16 vCPUs (AMD EPYC, Intel Xeon).", "r²SCAN+rVV10 force constants in VASP, 4 runs (97 to 102 atoms): 374 to 565 s each on 16 vCPUs (AMD EPYC, Intel Xeon).", "r²SCAN+rVV10 elastic constants in VASP, 6 runs (97 to 102 atoms): 495 to 882 s each on 16 vCPUs (AMD EPYC, Intel Xeon).", "HSE06 levels in VASP, 4 runs (97 to 102 atoms): 84 to 143 s each on 16 vCPUs (AMD EPYC, Intel Xeon).", "r²SCAN optical spectrum in VASP, 4 runs (97 to 102 atoms): 394 to 626 s each on 16 vCPUs (AMD EPYC, Intel Xeon)."]}